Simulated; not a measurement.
{"formula": "Ag2BeSnSe4", "space_group": "I-4", "property": "surface energy and band edges", "of": {"face": "(1 1 0)", "terminations": ["AgBeSe2, with Se at 1.87 Å beneath it as cut", "Se, with AgSn at 0.24 Å beneath it as cut"]}, "method": {"name": "r²SCAN+rVV10 on a slab, with HSE06 for the band edges that are marked so", "program": "dft", "known_error": "We haven't tested such a face's values against measurement."}, "notes": ["The surface stress is rough: in our test on one face of a metal, it went from 0.8 to 1.9 N/m with the mesh and the thickness.", "The cut breaks 4.4 Ag–Se (2.63 to 2.65 Å), 2.2 Be–Se (2.23 Å) and 2.2 Sn–Se (2.56 Å) bonds per nm², for the two new faces together.", "The slab's two sides differ, so its energy and stress are their means, and any pair of numbers is in the order of the terminations.", "The slab is bare and stoichiometric. A learned potential (PET-OMat) chose its cut and starting positions, from which r²SCAN+rVV10 relaxed it, with its middle held. A reconstruction may have been missed.", "The values leave out spin–orbit coupling.", "The remaining notes are on the crystal's structure and ground state.", "r²SCAN+rVV10 puts Cu's and Ag's filled d levels too high, so such a compound's gap is typically 0.6 to 1.1 eV too narrow, and can close."], "caution": "Some of these results are doubtful; see the notes after them.", "structure": {"cell": {"a": 5.965, "c": 10.844}, "sites": [["Ag", "2a", 0, 0, 0], ["Ag", "2c", 0, 0.5, 0.25], ["Be", "2b", 0, 0, 0.5], ["Sn", "2d", 0, 0.5, 0.75], ["Se", "8g", 0.2159, 0.227, 0.6127]], "relaxed_in": "r²SCAN+rVV10", "starting_structure": "a calculated one from the Alexandria database", "slab": {"atoms": 40, "thickness_A": 21.1, "surface_cell": {"a": 6.87, "b": 6.87, "gamma": 104.2}}}, "values": {"mean_surface_energy_J_per_m2": 0.61, "ionisation_energy_eV": null, "electron_affinity_eV": null, "mean_tensile_surface_stress_averaged_over_directions_N_per_m": 0.6, "outer_atoms_move_out_from_slab_middle_A": [{"Se": {"least": -0.03, "greatest": 0.38}, "Be": -0.59, "Ag": -0.48}, {"Se": 0.41}]}, "ground_state": {"method": "r²SCAN+rVV10", "program": "dft", "energy_above_hull_meV_per_atom": 15, "magnetic_order": "none"}, "notes_on_the_results": {"notes": ["Once relaxed, the slab seems to have an electric field inside, which tilts its levels from one face to the other. So its levels are unreliable, and aren't given as values.", "Relaxing forms new Ag–Sn bonds of 2.80 Å.", "It moves Sn atoms by up to 1.0 Å, so the values are of a face that has rearranged, and may no longer end as it was cut.", "The slab has no gap, because its faces have states of their own or charge passes between them. Moments or a larger reconstruction could open a gap and lower the energy."]}, "run_times": {"this_property": ["The learned potential PET-OMat, first guess at the structure, which DFT may not use (8 atoms): 9 s on 4 vCPUs (AMD EPYC).", "The learned potential PET-OMat, screening and relaxations of candidate slabs, 5 runs (at most 128 atoms): from 67 s (1 face) to 9.0 min (14 faces) on 16 vCPUs, summing to 14 min.", "r²SCAN+rVV10 single point, 45 runs: from 13 s (16 atoms, 85 k-points) to 32 min (144 atoms, 20 k-points, cell with vacuum) on 16 vCPUs, summing to 2.9 h.", "r²SCAN+rVV10 single point, 4 runs (8 atoms): from 38 s (200 k-points) to 51 s (175 k-points) on 4 vCPUs (Intel Xeon), summing to 2.9 min.", "r²SCAN+rVV10 relaxation in a fixed cell, 7 runs (cell with vacuum): from 58 s (24 atoms, 36 k-points, 4 steps) to 4.6 min (72 atoms, 8 k-points, 8 steps) on 16 vCPUs (Intel Xeon), summing to 18 min.", "HSE06 single point with band energies (8 atoms, 75 k-points, bands at 2 k-points): 45 s on 16 vCPUs (Intel Xeon).", "r²SCAN+rVV10 single point with band energies, 2 runs (8 atoms, bands at 1 k-point): 13 s (75 k-points) and 14 s (5×5×5 k-mesh) on 4 vCPUs (Intel Xeon).", "r²SCAN+rVV10 single point with band energies, 2 runs (bands at 22 k-points, cell with vacuum): 2.6 min (48 atoms, 15 k-points) and 6.0 min (72 atoms, 10 k-points) on 16 vCPUs (Intel Xeon).", "HSE06 single point, 3 runs (cell with vacuum): from 1.8 min (24 atoms, 9 k-points) to 3.1 min (48 atoms, 3 k-points) on 16 vCPUs (Intel Xeon), summing to 7.7 min.", "Together these used 59 vCPU-hours.", "These runs were for 10 cuts of its faces together."]}}